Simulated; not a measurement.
{"property": "XPS core-level shifts at a defect", "host": "silicon", "formula": "Si", "space_group": "Fd-3m", "defect": "an interstitial H", "symbol": "H_i(+1)", "charge": 1, "series": ["Core-level shifts of the host's atoms around an interstitial guest in silicon"], "method": "Every value is calculated by DFT, and not measured, in the plane-wave PAW program VASP 6.6.1. The cell has 216 sites, on a lattice from r²SCAN in our DFT code, with one mean-value k-point, a cutoff of 320 eV and the PAW files H and Si_GW. The start is the lowest state of this charge in an earlier search of many sites, shapes and spins, in r²SCAN and HSE06. Its relaxation is in the meta-GGA r²SCAN, as a closed shell. That state's bonds, charges and core levels are used to choose at most three atoms, within 5.5 Å of the defect. On that structure, r²SCAN, the screened hybrid HSE06 and the GGA PBEsol give each one's binding energy as the difference of two total energies (ΔSCF), without and with a whole core hole. Its electron leaves the cell, the valence electrons relax, and the atoms and the other core electrons are held. The hole has no spin, and there is no spin–orbit coupling. Such an energy holds a constant of the PAW file, so only its shift is given, from a reference in the same supercell. Our own code aligns each cell with the perfect one by its far atoms' core levels, and takes out the potential of a charged defect's images, as Kumagai and Oba's point charges (Phys. Rev. B 89, 195205) in the crystal's calculated static permittivity. The warm-ups start from neutral atoms' density, which in a charged cell draws a harmless warning from VASP's mixer (BRMIX).", "definitions": "A positive shift is to a higher binding energy. It's that between two peaks of one sample, with one Fermi level, in the limit of few defects. A defect that moves the Fermi level also moves all the peaks together, which isn't counted. A charged defect's own potential is counted, with no screening by free carriers or by a nearby defect of the other sign. The initial-state part is from the Kohn–Sham core level in the ground state, and the screening part is the rest, which is negative where the electrons screen the hole better than at the reference. The final state is the one that an SCF with a closed shell reached, and there are no satellites, widths or intensities. Few atoms lie beside a dilute defect, so a shift doesn't show that its peak could be seen. A small v is a vacancy.", "lab_check": "This method missed its lab check, whose mark was a mean miss of 25%. On 36 shifts of a host's atom with one or two known bonds changed, r²SCAN's mean miss was 0.63 eV, or 56% of the measured shifts' mean size (59% in HSE06 and 52% in PBEsol). Of the 34 that were measured at 0.3 eV or more, it gave 33 the right sign and 1 almost no shift, but it gave the smaller shift of Si–H in silicon the wrong sign. All are lines of O, C, Si, Ge or As, so no metal's line was checked, and none was measured at a lone defect in a bulk crystal. They are of the same bond at a surface, at an interface or in a film, where its strain, screening and charge differ. Our shift was too large in 13 of the 14 where our defect was charged (mostly O–H), and too small in 15 of the 22 where it was neutral. On 6 shifts between two forms of a guest, mostly in heavily doped or implanted samples, r²SCAN's mean miss was 2.55 eV (89%), with every sign right. Most of that miss is from two shifts in SiO₂ between forms of opposite charge, which it made about 2.5 times too large.", "known_error": "In our tests in r²SCAN, a cell about twice as large moved 35 shifts at 16 charged defects by a mean 0.02 eV (1.5% of their mean size) and at most 0.08, and 12 shifts at 6 neutral ones by a mean 0.04 eV (6%) and at most 0.15, at a deep defect in silicon. A cutoff of 600 eV with harder PAW files for the light elements moved 20 shifts by a mean 0.01 eV (0.7%). Like atoms' core levels in the perfect cells differ by up to 0.04 eV, and mostly by under 0.01, so a shift of under 0.1 eV means little. Searching 61 defects again, with three times the random moves, found a lower state at 7 of their 183 stable charges (4%).", "notes": ["H has no core level.", "With one k-point, atoms that should be alike beside a deep defect in silicon can differ in their places and shifts, and the most shifted of them is the one given. ", "In our tests on a few gas molecules, the frozen core of this PAW file for Si made Si 2p shifts about 10% larger than all-electron ΔSCF's in PySCF with bonds to F or Cl, and about 20% with bonds to O."], "lines": [{"line": "Si 2p", "atom": "Si3", "which": "the Si whose bonds the defect changes most, or one of several such, which is on or near a site of its own, 1.6 Å from the nearest part of the defect", "neighbours_in_r²SCAN": "1 H at 1.59 Å and 3 Si at 2.34 Å", "against": "the line of Si in the perfect crystal", "note": "With the hole the lowest empty level lies only 0.11 eV in r²SCAN above the highest filled one, at this k-point, and the far atoms feel only part of the charge that they do of a hole in the perfect crystal (66% in r²SCAN). So some charge may have fallen towards that hole, or another final state may lie close by, and this shift is less sure.", "shift_eV": {"r²SCAN": 0.98, "HSE06": 1.1}, "no_value": {"PBEsol": "With the core hole, the far atoms feel about half of the usual charge or less, by a rough test of ours. So unless a filled defect level is only polarised, the valence band may have given the defect much of an electron, leaving a hole spread over the cell, whose energy this cell can't give."}, "agreement_between_methods": "The two methods agree on the sign. They span 0.12 eV, or 12% of their mean size.", "parts_in_r²SCAN_eV": {"initial_state": 1.02, "screening": -0.04}, "alignment_and_images_included_in_r²SCAN_eV": 0.22, "reference_sites_in_r²SCAN": [{"neighbours": "4 Si at 2.36 Å"}]}], "structure_in_r²SCAN": {"shape": "One H lies between the sites, with 2 Si at 1.59 Å. Of the host's other atoms, these have drawn apart: Si–Si from 2.36 to 3.17 Å.", "largest_force_eV_per_Å": 0.02, "triplet_above_the_closed_shell_at_this_structure_and_k_point_eV": 0.87, "nearest_and_most_shifted_atoms": {"columns": "atom, x, y and z (Å from the defect's middle), and initial-state shift (eV; Si 2p) from its own site in the perfect crystal, or for one of the defect's own atoms from its reference", "rows": ["H1 0.000 0.000 0.000 –", "Si2 -0.919 -0.912 -0.914 +1.02", "Si3 0.916 0.921 0.910 +1.02", "Si4 2.102 -0.701 2.101 +0.38", "Si5 0.701 -2.101 -2.106 +0.38", "Si6 -0.708 2.107 2.099 +0.38", "Si7 -2.108 -2.103 0.704 +0.38", "Si8 -2.107 0.709 -2.106 +0.38", "Si9 2.103 2.111 -0.713 +0.38", "Si10 3.411 -2.038 0.667 +0.31", "Si11 0.668 -2.039 3.412 +0.31", "Si12 2.039 -3.411 -0.675 +0.31", "Si13 -0.674 -3.412 2.040 +0.31", "Si14 -2.045 0.674 3.411 +0.31", "Si15 -3.418 -0.668 2.038 +0.31", "Si16 3.411 0.675 -2.048 +0.31"]}, "primitive_cell_Å": ["0.0000 2.7221 -2.7221", "-2.7221 -2.7221 0.0000", "0.0000 2.7221 2.7221"], "supercell_matrix": [[-3, -6, -3], [-3, 0, 3], [-3, 0, -3]], "nearest_image_Å": 16.3}, "run_times": ["r²SCAN relaxation in VASP, with core levels and a triplet's single point (217 atoms): 867 s on 16 vCPUs (AMD EPYC).", "r²SCAN relaxation of the perfect cell in VASP, with core levels and Bader charges (216 atoms): 466 s on 16 vCPUs (AMD EPYC).", "r²SCAN single point in VASP, and its Bader charges in critic2 (216 atoms): 447 s on 16 vCPUs (Intel Xeon).", "r²SCAN single points without a core hole and with each, in VASP, from a semilocal warm-up, 2 runs (216 to 217 atoms): 488 to 645 s each on 16 vCPUs (AMD EPYC, Intel Xeon).", "HSE06 single point without a core hole, in VASP, from a semilocal warm-up, 2 runs (216 to 217 atoms): 1,149 to 1,251 s each on 16 vCPUs (AMD EPYC).", "HSE06 single point with a core hole, in VASP, from a semilocal warm-up, 2 runs (216 to 217 atoms): 870 to 1,739 s each on 16 vCPUs (AMD EPYC).", "PBEsol single points without a core hole and with each, in VASP, from a semilocal warm-up, 2 runs (216 to 217 atoms): 297 to 471 s each on 16 vCPUs (AMD EPYC, Intel Xeon).", "PBEsol single point without a core hole, in VASP, from a semilocal warm-up (216 atoms): 156 s on 16 vCPUs (AMD EPYC)."]}